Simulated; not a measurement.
{"formula": "CaMg2Bi2", "space_group": "P-3m1", "property": "point defect", "of": {"defect": "Te on Bi's site"}, "method": {"name": "r²SCAN+rVV10 supercell at one k-point, searched from several starting structures in PBEsol, corrected for its size, and set against HSE06's band edges", "program": "VASP 6.6.1, with our DFT code for the band edges and the permittivity, and pydefect 0.10.1 for the correction", "known_error": "Twenty donors' levels were 0.15 eV from measured ones on average, but the seven deeper than 0.1 eV were 0.4 off and the worst 1.4; formation energies were 0.5 eV off for Schottky and Frenkel pairs, nearly all in halides, and a like calculation of neutral oxygen vacancies was 0.8 eV off."}, "notes": ["Charges from +1 to −1 were calculated, in a supercell of 50 atoms whose images lie 11.2 Å apart. There, at one mean-value k-point, away from Γ, VASP relaxed eight defect structures with PBEsol, and then, with r²SCAN+rVV10, the best at each charge that the defect held. A relaxation stops, often at its first step in the second functional, once it is predicted to gain under 4 meV more in the first or 8 meV in the second, and that gain is counted. One that runs out of steps may have up to 50 meV left. The size correction (after Kumagai and Oba) uses a static permittivity of 16.1 to 18.0 by axis.", "Only the nearest neighbours are listed, so longer bonds may be left out.", "The remaining notes are on the crystal's structure and ground state.", "The ground state's two gaps alone don't show whether spin–orbit coupling has inverted the bands.", "Without spin–orbit coupling, the gap in r²SCAN+rVV10 of a compound of Pb, Bi or Po can be far wider than the real one, as it is in PbTe and Bi₂Te₃.", "With spin–orbit coupling a gap in r²SCAN+rVV10 is usually too narrow, unless the bands are inverted, so it needn't be nearer the real one than the gap without."], "caution": "Some of these results are doubtful; see the notes after them.", "values": {"host_band_gap_eV": 1.12, "stable_charges": [1, 0], "further_charges_may_be_stable": true, "transition_levels": [{"charges": "+1/0", "above_valence_band_eV": 1.11, "below_conduction_band_eV": 0.01, "kind": "shallow donor"}], "formation_energy_with_fermi_level_at_valence_band_top_eV": {"+1": -0.08, "0": 1.03}, "formation_energy_with_fermi_level_in_mid_gap_eV": 0.48, "growth_for_these_energies": {"favours_the_defect": "most", "chemical_potentials_from_elements_at_0_K_eV": {"Te": -2.06, "Bi": -0.85}, "in_equilibrium_with": ["elemental Mg", "solid CaTe from the Materials Project", "solid MgTe from the Materials Project"]}}, "structure": {"cell": {"a": 4.735, "c": 7.652}, "sites": [["Ca", "1a", 0, 0, 0], ["Mg", "2d", "1/3", "2/3", 0.3715], ["Bi", "2d", "1/3", "2/3", 0.7591]], "relaxed_in": "r²SCAN+rVV10", "starting_structure": "a measured one from the Crystallography Open Database"}, "ground_state": {"method": "r²SCAN+rVV10", "program": "our DFT code", "energy_above_hull_meV_per_atom": 0, "magnetic_order": "none"}, "notes_on_the_results": {"notes": ["Aligned by the mean electrostatic potential, HSE06's valence-band top lies 0.13 eV below r²SCAN+rVV10's, and its conduction-band bottom 0.01 eV below r²SCAN+rVV10's, whose gap is 1.00 eV with the supercell's settings. These values leave out spin–orbit coupling, which narrows the ground state's gap by 0.58 eV. Unless it is said below, a deep level stays put while those edges move, so its depth changes by that edge's shift.", "The level (+1/0) is shallow: no deeper state of its electron was found by a search that began in PBEsol, and a hydrogen-like model with a calculated band mass of 0.094 free-electron masses binds it by under 0.01 eV.", "At a charge of +1, it has 4 Mg at 2.95 Å and 3 Ca at 3.39 Å, where Bi had 4 Mg at 2.91 to 2.97 Å and 3 Ca at 3.30 Å.", "At a charge of −1 the extra electrons spread widely from each of the search's usual starting structures that settled in PBEsol, whose conduction band lies too low. So four distorted starting structures were relaxed again at a k-point where that band lies 0.36 eV higher. None gave a settled structure with those electrons localised in the gap. A DX centre isn't ruled out.", "With the Fermi level less than 0.08 eV above the valence-band top its energy is below zero, so it would form until it had pushed the Fermi level back."]}, "run_times": {"this_property": ["Our DFT code, r²SCAN single point, 2 runs (5 atoms): 6 s (75 k-points) and 9 s (288 k-points) on 4 vCPUs (Intel Xeon).", "Our DFT code, r²SCAN single point with band energies, 3 runs (5 atoms): from 6 s (75 k-points, bands at 25 k-points) to 10 s (75 k-points, bands at 68 k-points) on 4 vCPUs, summing to 22 s.", "Our DFT code, HSE06 single point (5 atoms, 144 k-points): 21 s on 16 vCPUs (AMD EPYC).", "Our DFT code, r²SCAN DFPT Γ-point phonons, permittivity and Born charges with their ground state (5 atoms, 196 k-points, further k-points of its own for the field's response): 39 s on 16 vCPUs (AMD EPYC).", "pydefect, finite-size charge corrections, 7 runs: 2 to 3 s each on 4 vCPUs, summing to 20 s.", "Its runs, timed or not, include those on the perfect crystal, and any on an element, but not those behind its hull of competing phases."]}}